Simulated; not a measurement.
{"formula": "Sc4MgAg5", "space_group": "P4/mmm", "property": "orbital make-up of the electronic states", "method": {"name": "r²SCAN, with Löwdin's projections of the states", "program": "our DFT code", "known_error": "In our tests on 61 crystals, our DFT code and VASP agreed within 0.05 eV on a centre and 1 point on a share nine times in ten, but another choice of orbitals often changes a share by 10 to 60% of itself, and typically moves a centre by 0.1 eV, or by 0.3 for an early metal's d and 0.7 for a metal's p."}, "notes": ["Our DFT code projects the states on free atoms' orbitals, made orthogonal by Löwdin's method, and our own script averages over energy, so counts and shares are approximate.", "A shell's centre is the mean energy of the middle 80% of its filled states, over all its element's atoms, and its marks are the means around their 10% and 90% points. Its count includes its share of the bonds, so a formally empty shell has one too.", "Energies are from the Fermi level, and states are counted down to −12 eV, or −17 for Sc 3d. A shell may have gaps between its marks, so its centre is a mean and needn't be a level. Weight in a distant band can pull a mark far out, and the centre too.", "Densities of states are of both spins, and are converged to about 5%, except beside narrow peaks and in dips. Those at the Fermi level are averaged over about 0.1 eV, so beside a steep edge they take in its tail.", "The rest of the states lies in shells that aren't named, such as most elements' outer s, or in no orbital, as between the atoms. Most metals' empty p shells aren't projected on, so their neighbours' counts and shares take in part of that weight.", "The d shell of Sc is wide enough to take in part of the neighbours' states, so its weight in the filled states and at the Fermi level can be too high."], "values": {"filled_shells": {"Sc 3d": {"electrons_per_atom": 1.9, "centre_eV": -1.78, "lower_mark_eV": -5.5, "upper_mark_eV": -0.2}, "Ag 4d": {"electrons_per_atom": 9.8, "centre_eV": -5.35, "lower_mark_eV": -5.8, "upper_mark_eV": -4.7}}, "states_at_the_fermi_level_per_eV_per_atom": 0.65, "mean_states_per_eV_per_atom_in_ranges_from_the_fermi_level": {"−1.5 to 0 eV": 0.53, "−0.3 to 0 eV": 0.62, "0 to 0.3 eV": 0.7, "0 to 1.5 eV": 0.97}, "shares_at_the_fermi_level_percent": {"Sc 3d": 62, "Ag 4d": 5, "the rest": 33}, "states_at_the_fermi_level_per_eV_per_atom_of_its_element": {"Sc 3d": 1.01, "Ag 4d": 0.064}}, "structure": {"cell": {"a": 3.397, "c": 16.974}, "sites": [["Sc", "2g", 0, 0, 0.1966], ["Sc", "2g", 0, 0, 0.3988], ["Mg", "1a", 0, 0, 0], ["Ag", "1d", 0.5, 0.5, 0.5], ["Ag", "2h", 0.5, 0.5, 0.0969], ["Ag", "2h", 0.5, 0.5, 0.2971]], "relaxed_in": "r²SCAN", "starting_structure": "a calculated one from the Alexandria database"}, "ground_state": {"method": "r²SCAN", "program": "our DFT code", "energy_above_hull_meV_per_atom": 11, "magnetic_order": "none"}, "notes_on_the_results": {"notes": ["Within 1.5 eV of the Fermi level the density of states, per eV and atom and averaged over about 0.1 eV, is highest (1.54) at +0.55 eV. It stays above half of that from +0.23 to +0.72 eV. Within 1.5 eV of the Fermi level it is lowest (0.31) at −1.45 eV."]}, "run_times": {"this_property": ["Our DFT code, r²SCAN single point with density of states (10 atoms, 363 k-points, 1,444-point k-mesh for the density of states): 20 s on 16 vCPUs (AMD EPYC)."]}}